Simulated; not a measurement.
{"formula": "AgPbPuCl6", "space_group": "P4_2nm", "property": "effective masses", "method": {"name": "r²SCAN+rVV10 without spin–orbit coupling or phonons, as the bare bands' conductivity masses, averaged over each edge's carriers at 300 K", "program": "The DFT code and BoltzTraP2 26.3.1"}, "notes": ["A carrier's mass is the harmonic mean over directions.", "The distance to the next band is the least at one k-point, among the states within 0.1 eV of the edge.", "A density-of-states mass is that of one band with both spins which would hold as many carriers.", "Spin–orbit coupling splits a degenerate valence top, and can make the holes' density-of-states mass lighter.", "The moments are held in their order, which a real crystal may have lost at 300 K. Another order, even of nearly the same energy, can halve or double a heavy mass.", "Values are capped at 50 mₑ. A heavier mass is only rough, and the interpolation's noise can make it far too light.", "In reality an actinide's 5f bands are much changed by spin–orbit coupling and by correlation, which are left out, so the figures for any edge that is made of them are only a rough guide.", "The remaining notes are on the crystal's structure and ground state.", "A partly filled 5f shell has several states in r²SCAN, and a calculation can end in one that is up to 0.1 eV per atom above the lowest, with another gap and another ranking of the magnetic orders.", "r²SCAN puts the filled 5f levels of plutonium too high and the empty ones too low, so the real gap may be much wider than r²SCAN's, as it was by 1.5 to 2 eV in our tests of three dioxides.", "With spin–orbit coupling a gap in r²SCAN+rVV10 is usually too narrow, so it needn't be nearer the real one than the gap without.", "r²SCAN+rVV10 can choose the wrong magnetic order, or give one to a crystal that really has none."], "caution": "Some of these results are doubtful; see the notes after them.", "values": {"electron_mass_mₑ": 20, "electron_masses_by_direction_mₑ": {"in the ab plane": 14, "along c": "over 50"}, "electron_density_of_states_mass_mₑ": 16, "effective_density_of_conduction_states_at_300_K_per_cm3": 1.6e+21, "conduction_bottom_at": "A", "distance_to_the_next_conduction_band_of_its_spin_eV": 0.0, "distance_to_the_conduction_bottom_of_the_other_spin_eV": 1.6, "hole_mass_mₑ": "over 50", "hole_masses_by_direction_mₑ": {"in the ab plane": "over 50", "along c": "over 50"}, "hole_density_of_states_mass_mₑ": 26, "effective_density_of_valence_states_at_300_K_per_cm3": 3.4e+21, "valence_top_at": "Γ", "distance_to_the_next_valence_band_of_its_spin_eV": 0.0, "distance_to_the_valence_top_of_the_other_spin_eV": 1.05}, "structure": {"cell": {"a": 6.456, "c": 12.741}, "sites": [["Ag", "2a", 0, 0, 0], ["Pb", "2a", 0, 0, 0.3326], ["Pu", "2a", 0, 0, 0.665], ["Cl", "4c", 0.1881, 0.1881, 0.833], ["Cl", "4c", 0.2012, 0.2012, 0.5065], ["Cl", "4c", 0.203, 0.203, 0.1583]], "relaxed_in": "r²SCAN+rVV10", "starting_structure": "a calculated one from the Alexandria database"}, "ground_state": {"method": "r²SCAN+rVV10", "program": "dft", "energy_above_hull_meV_per_atom": 74, "magnetic_order": "ferromagnetic", "kind_of_order_is_decided_in_this_method": false}, "notes_on_the_results": {"notes": ["The conduction band comes within 0.02 eV of its bottom at Γ too.", "Electrons, whose edge lies at A: 13.6 mₑ in the ab plane and over 650 along c, with a harmonic mean of 20.1. Their band comes within 0.02 eV of that edge at Γ, where the gap counts as direct. Their density-of-states mass, that of one band with both spins which would hold as many carriers as all their valleys do, is 15.6 mₑ. Two bands of one spin meet at the edge, to within 5 meV. The other spin's edge lies about 1.60 eV higher.", "Holes, whose edge lies at Γ: 1300 mₑ in the ab plane and 3200 along c, with a harmonic mean of 1600. Their density-of-states mass, that of one band with both spins which would hold as many carriers as all their valleys do, is 26.4 mₑ. Two bands of one spin meet at the edge, to within 5 meV. The other spin's edge lies about 1.05 eV lower.", "HSE06 puts the valence top at A, so the holes' masses may differ from these.", "The gap of these bands, 1.13 eV, is well under HSE06's, 3.52, so their edges may be other states than the real ones, or have other shapes.", "The remaining notes are on the crystal's structure and ground state.", "The ground state's moments on plutonium are the spins alone, without the orbital moments that spin–orbit coupling brings. The real moments on plutonium, and their order, may be quite different, or they may vanish.", "The magnetic order is undecided, since the lowest states are too close to rank with confidence."], "on_the_method": {"known_error": "We have no test on magnets or on bands as narrow as its electrons' and holes', whose masses depend strongly on the functional, and whose real carriers often hop as small polarons."}}, "run_times": {"this_property": ["r²SCAN+rVV10 single point with band energies, 6 runs (18 atoms, 64 k-points, spin-polarised): from 44 s (bands at 2 k-points) to 6.5 min (bands at 320 k-points) on 16 vCPUs (Intel Xeon), summing to 19 min.", "BoltzTraP2, band interpolation and Boltzmann transport (18 atoms, 10 bands, 109 irreducible k-points): 5 s on 4 vCPUs (AMD EPYC).", "Together these used 5.1 vCPU-hours."]}}